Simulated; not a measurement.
{"formula": "Sc7Sn3", "space_group": "Immm", "property": "orbital make-up of the electronic states", "method": {"name": "r²SCAN, with Löwdin's projections of the states", "program": "our DFT code", "known_error": "In our tests on 61 crystals, our DFT code and VASP agreed within 0.05 eV on a centre and 1 point on a share nine times in ten, but another choice of orbitals often changes a share by 10 to 60% of itself, and typically moves a centre by 0.1 eV, or by 0.3 for an early metal's d and 0.7 for a metal's p."}, "notes": ["Our DFT code projects the states on free atoms' orbitals, made orthogonal by Löwdin's method, and our own script averages over energy, so counts and shares are approximate.", "A shell's centre is the mean energy of the middle 80% of its filled states, over all its element's atoms, and its marks are the means around their 10% and 90% points. Its count includes its share of the bonds, so a formally empty shell has one too.", "Energies are from the Fermi level, and states are counted down to −17 eV. A shell may have gaps between its marks, so its centre is a mean and needn't be a level. Weight in a distant band can pull a mark far out, and the centre too.", "Densities of states are of both spins, and are converged to about 5%, except beside narrow peaks and in dips. Those at the Fermi level are averaged over about 0.1 eV, so beside a steep edge they take in its tail.", "The rest of the states lies in shells that aren't named, such as most elements' outer s, or in no orbital, as between the atoms. Most metals' empty p shells aren't projected on, so their neighbours' counts and shares take in part of that weight.", "The d shell of Sc is wide enough to take in part of the neighbours' states, so its weight in the filled states and at the Fermi level can be too high.", "These states are calculated without spin–orbit coupling, which would split Sn 5p.", "The remaining notes are on the crystal's structure and ground state.", "r²SCAN can give a metal moments that are too large, or that the real one lacks, and can choose the wrong order."], "caution": "The crystal's structure or ground state is in some doubt; see the notes after the results.", "structure": {"cell": {"a": 4.865, "b": 6.238, "c": 15.075}, "sites": [["Sc", "2a", 0, 0, 0], ["Sc", "4j", 0.5, 0, 0.3021], ["Sc", "8l", 0, 0.2506, 0.3931], ["Sn", "2d", 0.5, 0, 0.5], ["Sn", "4i", 0, 0, 0.1978]], "relaxed_in": "r²SCAN", "starting_structure": "a calculated one from the Alexandria database"}, "values": {"filled_shells": {"Sc 3d": {"electrons_per_atom": 1.9, "centre_eV": -1.43, "lower_mark_eV": -4.2, "upper_mark_eV": -0.2}, "Sn 5s": {"electrons_per_atom": 1.4, "centre_eV": -7.96, "lower_mark_eV": -8.7, "upper_mark_eV": -6.1}, "Sn 5p": {"electrons_per_atom": 3.4, "centre_eV": -2.67, "lower_mark_eV": -4.2, "upper_mark_eV": -1.4}}, "states_at_the_fermi_level_per_eV_per_atom": 0.67, "mean_states_per_eV_per_atom_in_ranges_from_the_fermi_level": {"−1.5 to 0 eV": 0.64, "−0.3 to 0 eV": 0.67, "0 to 0.3 eV": 0.73, "0 to 1.5 eV": 1.04}, "shares_at_the_fermi_level_percent": {"Sc 3d": 86, "Sn 5p": 5, "the rest": 9}, "states_at_the_fermi_level_per_eV_per_atom_of_its_element": {"Sc 3d": 0.82, "Sn 5s": 0.005, "Sn 5p": 0.11}}, "ground_state": {"method": "r²SCAN", "program": "our DFT code", "energy_above_hull_meV_per_atom": 34, "magnetic_order": "ferromagnetic"}, "notes_on_the_results": {"notes": ["Within 1.5 eV of the Fermi level the density of states, per eV and atom and averaged over about 0.1 eV, is highest (1.51) at +1.05 eV. Within 1.5 eV of the Fermi level it is lowest (0.41) at −1.20 eV.", "The remaining notes are on the crystal's structure and ground state.", "The crystal's relaxation moved far from the starting structure.", "The crystal's relaxation began in space group C2/m with 10 atoms in the primitive cell, and ended within 0.03 Å of the higher symmetry of space group Immm."]}, "run_times": {"this_property": ["Our DFT code, r²SCAN single point with density of states (10 atoms, 384 k-points, 2,352-point k-mesh for the density of states, spin-polarised): 3.0 min on 16 vCPUs (Intel Xeon)."]}}